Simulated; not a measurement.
{"formula": "InAlAs2", "space_group": "R3m", "property": "a calculation that gave no result", "of": {"calculation": "a search for hops corrected by DFT", "settings": {"ion": "Al", "by": "interstitial", "directions": 3}}, "method": {"name": "a search for hops corrected by DFT, for the crystal as relaxed in r²SCAN+rVV10", "program": "UPET 0.3.1, and the DFT code"}, "caution": "The crystal's structure or ground state is in some doubt; see the notes after the results.", "structure": {"cell": {"a": 4.149, "c": 20.368}, "sites": [["In", "3a", 0, 0, 0], ["Al", "3a", 0, 0, 0.4989], ["As", "3a", 0, 0, 0.1293], ["As", "3a", 0, 0, 0.6186]], "relaxed_in": "r²SCAN+rVV10", "starting_structure": "a guess, made by putting other elements into another crystal's structure, and relaxing or resizing it with learned potentials"}, "ground_state": {"method": "r²SCAN+rVV10", "program": "dft", "energy_above_hull_meV_per_atom": 25, "magnetic_order": "none"}, "notes_on_the_results": {"notes": ["No barrier is given for interstitial Al in all three directions, since DFT didn't settle the saddle in 10 steps from the learned potential's structure. The search ran in the learned potential PET-MAD, in a supercell of 64 atoms that repeats every 11.7 Å, with the crystal's lattice held. The interstitial is made by adding Al³⁺, against a uniform background charge. A real interstitial may take a lower charge than that. As the potential relaxes it in this supercell, without DFT, the interstitial can rest in several forms. Form A is at (0.67, 0.33, 0.58), with 4 As at 2.49 Å, 3 Al at 3.04 Å and 3 In at 3.11 Å. Form B, which is 0.53 eV higher, is at (0.33, 0.67, 0.55), with 3 Al at 2.71 Å, 6 As at 2.72 to 3.02 Å and 1 In at 2.76 Å. Form C, which is 0.58 eV higher, is at (0.33, 0.67, 0.41), with 4 As at 2.57 Å, 3 Al at 3.04 Å and 3 In at 3.09 Å. Form D, which is 0.71 eV higher, is at (0.00, 0.00, 0.35), with 3 As at 2.65 Å, 1 Al at 2.69 Å and 3 In at 2.77 Å. Energies are counted from the interstitial's lowest form, and the potential's values, in the same supercell, are in brackets. Those values, all of the potential's other figures below and the lengths of the hops come from structures that the potential relaxed and DFT didn't. The interstitial's hops calculated in r²SCAN+rVV10 are one from form A to form B, of 2.47 Å, with its saddle at 1.28 eV (1.06); one from form C to form D, of 2.73 Å, at 1.57 eV (1.32); one from form B to form C, of 2.75 Å along c, at 1.62 eV (1.42); one from form A to form D, of 2.05 Å along c, at 1.88 eV (1.04). DFT's steps broke off before they had settled the saddle at 1.88 eV, so that energy is only the last step's, and is no result. The potential's own energies, on structures that it relaxed and DFT didn't, give 1.42 eV in this supercell. Taken as they stand, DFT's give a path in all three directions at 1.88 eV. That figure comes from a run that broke down, so it is no result. The potential's own figures are also in doubt, since the interstitial's forms shift against each other by 0.18 eV between supercells of 64 and 256 atoms. In the supercell the potential has 1.06 eV for the saddle that limits its own easiest path, and on the same structures, with no atom moved, a second potential, PET-OMat, has 0.97 eV.", "The remaining notes are on the crystal's structure and ground state.", "The crystal lies 25 meV per atom above another structure of this formula, one from Alexandria in space group I-42d.", "At its size, the gap in r²SCAN+rVV10 is typically 20 to 40% too narrow, by our tests, and can be under half the real one."]}, "run_times": {"this_calculation": ["The learned potential PET-MAD, relaxations and nudged elastic bands for an interstitial's hops, then single points of the smaller cell in PET-OMat (65 atoms, at least 7 paths, minima and saddles relaxed again with 257 atoms): 18 min on 16 vCPUs (AMD EPYC).", "The learned potential PET-MAD, finite-difference Hessian to precondition DFT's steps, 5 runs (65 atoms): 35 to 41 s each on 4 vCPUs (Intel Xeon), summing to 3.1 min.", "r²SCAN+rVV10 single point, 26 runs (65 atoms, 1 k-point, charged cell): 31 to 52 s each on 4 vCPUs (AMD EPYC), summing to 16 min.", "Together these used 5.9 vCPU-hours."]}}